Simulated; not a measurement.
{"formula": "CaTi2Ga4", "space_group": "I4/mmm", "property": "magnetic ground state among collinear orders", "method": {"name": "r²SCAN", "program": "dft", "known_error": "On metals with no moment on V to Ni or in an f shell in our tests, it told rightly whether a magnet has a net moment or is an antiferromagnet in 4 of 7, gave moments to 7 of 18 that have no magnetic order, and made weak magnets' moments several times too large. Its competing phases and elements may have used any of our builds. Put on one zero, their energies agreed within 0.13 meV per atom in nine of ten, but about one magnetic run in fifty ended in another state."}, "notes": ["The moments are spins alone, and a site's is that within a sphere whose radius is about 0.4 of its atom's shortest bond.", "r²SCAN can give a metal moments that are too large, or that the real one lacks, and can choose the wrong order."], "caution": "Some of these results are doubtful; see the notes after them.", "values": {"magnetic_order": "antiferromagnetic", "kind_of_order_is_decided_in_this_method": true, "net_moment_μB_per_formula_unit": 0.0, "site_moments_μB": {"Ca": [0.04, -0.04, 0.0], "Ti": [0.82, -0.82]}, "list_of_orders": [{"order": "the ground state's order (spins opposed in none of the Ti–Ti pairs at 2.74 Å, 1/4 at 4.78 Å and half at 6.76 Å)", "energy_meV_per_magnetic_atom": -4.8}, {"order": "spins opposed in none of the Ti–Ti pairs at 2.74 Å, half at 4.78 Å and all at 6.76 Å", "energy_meV_per_magnetic_atom": -0.2}, {"order": "parallel spins", "energy_meV_per_magnetic_atom": 0}, {"order": "spins opposed in none of the Ti–Ti pairs at 2.74 Å, all at 4.78 Å and none at 6.76 Å", "energy_meV_per_magnetic_atom": 12.1}]}, "structure": {"cell": {"a": 6.77, "c": 5.472}, "sites": [["Ca", "2a", 0, 0, 0], ["Ti", "4d", 0, 0.5, 0.25], ["Ga", "8h", 0.3026, 0.3026, 0]], "relaxed_in": "r²SCAN", "starting_structure": "a calculated one from the Alexandria database"}, "ground_state": {"method": "r²SCAN", "program": "dft", "energy_above_hull_meV_per_atom": 62}, "notes_on_the_results": {"notes": ["By their coarse meshes of k-points, the list's energies can be several meV off.", "Spins are parallel out to 2.74 Å, and opposed in 1/4 of the Ti–Ti pairs at 4.79 Å and in none at 5.47 Å. The spins form (110) layers 4.8 Å apart, two up and two down.", "This is the lowest state found from 13 collinear starts. The list's distances and energies, per Ti, are from rougher runs with fewer k-points, on the structure relaxed from parallel spins. With the two compared states relaxed and with the full k-points, this state lies 4.8 meV per Ti below parallel spins. The list leaves out further states, from +24 up."]}}